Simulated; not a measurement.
{"formula": "Li2SiF6", "space_group": "P321", "property": "Pockels effect", "method": {"name": "r²SCAN perturbation theory for χ⁽²⁾, the Raman tensors, the Born charges and the vibrations at Γ, in a clamped cell at 0 K and at low optical frequency", "program": "The DFT code, with our own scripts for combining those by Veithen, Gonze and Ghosez's formula", "known_error": "In our tests on ten bulk crystals with gaps over 1.5 eV in r²SCAN, a main entry was typically 16% from the measured one and 0.6 to 1.3 times it, but three or four times off against films of AlN and GaN, and other entries were rougher."}, "notes": ["r is in Voigt's notation, with x along a and z along c. Symmetry gives the entries that aren't listed, and all change sign in the inverted crystal.", "Each largest value is over all polarisations of the light and directions of the field. The field's sense, which isn't given, is the one that makes r positive, and its parts' signs follow that.", "A field E changes the refractive index n by −n³rE/2.", "The remaining notes are on the crystal's structure and ground state.", "The gap of a halide in r²SCAN is typically 25 to 35% too narrow, by our tests."], "structure": {"cell": {"a": 8.164, "c": 4.505}, "sites": [["Li", "3e", 0.3681, 0, 0], ["Li", "3f", 0.7028, 0, 0.5], ["Si", "1a", 0, 0, 0], ["Si", "2d", "1/3", "2/3", 0.5114], ["F", "6g", 0.0943, 0.197, 0.7869], ["F", "6g", 0.1372, 0.5823, 0.7261], ["F", "6g", 0.2261, 0.4697, 0.2972]], "relaxed_in": "r²SCAN", "starting_structure": "a calculated one from the Materials Project"}, "values": {"largest_r_pm_per_V": 0.13, "largest_n3r_pm_per_V": 0.34, "largest_n3r_over_the_permittivity_along_the_field_pm_per_V": 0.06, "of_the_largest_r": {"light_polarised": "along a", "field": "along a", "electrons_part_pm_per_V": 0.01, "ions_part_pm_per_V": 0.12, "clamped_permittivity_along_the_field": 6.15, "vibrations_that_give_most": [{"frequency_cm-1": 226, "part_pm_per_V": 0.1, "kinetic_energy": "92% on Li"}, {"frequency_cm-1": 371, "part_pm_per_V": -0.05, "kinetic_energy": "76% on Li and 23% on F"}, {"frequency_cm-1": 277, "part_pm_per_V": 0.04, "kinetic_energy": "83% on F and 16% on Li"}]}, "r_pm_per_V": {"r11": 0.13, "r41": -0.01}, "electrons_parts_pm_per_V": {"r11": 0.01, "r41": 0.0}, "ions_parts_pm_per_V": {"r11": 0.12, "r41": -0.01}, "refractive_indices_for_light_polarised": {"across c": 1.392, "along c": 1.384}}, "ground_state": {"method": "r²SCAN", "program": "dft", "energy_above_hull_meV_per_atom": 0, "magnetic_order": "none"}, "notes_on_the_results": {"notes": ["The electrons' response keeps r²SCAN's own gap, which is about 9.6 eV on its k-mesh, though a mesh can miss the band edges. The cell is clamped, as above its acoustic resonances, so the part that a piezoelectric strain adds is left out.", "The product n³r is largest for about the same light and field as r.", "The ratio of n³r to the clamped permittivity along the field is largest for about the same light and field as r."]}, "run_times": {"this_property": ["r²SCAN DFPT Raman tensors and χ⁽²⁾ with their ground state (27 atoms, 16 k-points, 45-point k-mesh for the density and further k-points of its own for the field's response): 28 s on 16 vCPUs (AMD EPYC).", "r²SCAN DFPT Γ-point phonons, permittivity and Born charges with their ground state (27 atoms, 36 k-points, further k-points of its own for the field's response): 52 s on 16 vCPUs (AMD EPYC).", "Together these used 21 vCPU-minutes."]}}